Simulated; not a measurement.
{"formula": "C17H16N2O4S", "space_group": "P-1", "property": "Bader charges", "method": {"name": "r²SCAN+rVV10, with Bader's analysis of the density", "program": "our DFT code", "known_error": "In our tests on over 100 crystals, our DFT code's and VASP's mean charges of an element differed by 0.01 e in the median, and by about 0.3 e at most, in perchlorates, where our DFT code's match a calculation with all the electrons."}, "notes": ["Sites are numbered by element in the order of the structure's list, and are given only where an element's atoms differ by 0.05 e or more.", "A Bader charge is not an oxidation state: in a salt it's usually smaller, and in an alloy it also counts how the atoms share the space.", "Our own script averages the atoms' charges, and gives any maximum of the density on a bond between two like atoms of a non-metal or metalloid to those atoms.", "The remaining notes are on the crystal's structure and ground state.", "In a crystal of molecules, the gap in r²SCAN+rVV10 was typically 35 to 45% narrower than by G₀W₀ in our tests."], "values": {"mean_charges_e": {"C": 0.33, "H": 0.09, "O": -1.19, "N": -1.32, "S": 0.34}, "charges_of_unlike_sites_e": {"C1": 0.91, "C2": -0.01, "C3": 1.59, "C4": -0.03, "C5": -0.03, "C6": -0.05, "C7": -0.28, "C8": 0.03, "C9": 1.59, "C10": -0.02, "C11": -0.01, "C12": -0.02, "C13": 0.49, "C14": 0.54, "C15": -0.05, "C16": -0.04, "C17": 0.99, "H1": 0.05, "H2": 0.05, "H3": 0.04, "H4": 0.04, "H5": 0.16, "H6": 0.04, "H7": 0.04, "H8": 0.02, "H9": 0.05, "H10": 0.05, "H11": 0.03, "H12": 0.16, "H13": 0.03, "H14": 0.08, "H15": 0.07, "H16": 0.51, "O1": -1.14, "O2": -1.24, "O3": -1.14, "O4": -1.23, "N1": -1.27, "N2": -1.36}, "mean_basin_volumes_Å3": {"C": 9.0, "H": 6.2, "O": 15.9, "N": 14.0, "S": 23.1}}, "structure": {"cell": {"a": 7.609, "b": 9.223, "c": 11.613, "alpha": 70.34, "beta": 78.39, "gamma": 78.15}, "sites": [["C", "2i", 0.0136, 0.4155, 0.2264], ["C", "2i", 0.098, 0.2989, 0.1592], ["C", "2i", 0.1075, 0.5966, 0.5632], ["C", "2i", 0.1175, 0.5505, 0.1937], ["C", "2i", 0.2054, 0.0438, 0.9231], ["C", "2i", 0.2116, 0.0449, 0.8026], ["C", "2i", 0.2084, 0.0227, 0.5518], ["C", "2i", 0.2483, 0.4737, 0.6159], ["C", "2i", 0.2894, 0.4566, 0.7365], ["C", "2i", 0.2825, 0.916, 0.1389], ["C", "2i", 0.2927, 0.9173, 1.0084], ["C", "2i", 0.3048, 0.9181, 0.7637], ["C", "2i", 0.3085, 0.9156, 0.6382], ["C", "2i", 0.3517, 0.384, 0.5453], ["C", "2i", 0.3888, 0.7924, 0.9686], ["C", "2i", 0.394, 0.792, 0.8486], ["C", "2i", 0.4076, 0.8198, 0.4837], ["H", "2i", 0.0108, 0.21, 0.1822], ["H", "2i", 0.0538, 0.6312, 0.2456], ["H", "2i", 0.1132, 0.358, 0.0598], ["H", "2i", 0.1252, 0.6116, 0.0949], ["H", "2i", 0.1105, 0.1232, 0.5596], ["H", "2i", 0.1304, 0.1421, 0.952], ["H", "2i", 0.1419, 0.1444, 0.7384], ["H", "2i", 0.1629, 0.9929, 0.1642], ["H", "2i", 0.2315, 0.2451, 0.1851], ["H", "2i", 0.2553, 0.5072, 0.2157], ["H", "2i", 0.276, 0.799, 0.2032], ["H", "2i", 0.3204, 0.3987, 0.4546], ["H", "2i", 0.4021, 0.956, 0.1504], ["H", "2i", 0.4594, 0.6944, 0.0333], ["H", "2i", 0.4645, 0.6927, 0.8196], ["H", "2i", 0.4788, 0.7347, 0.332], ["O", "2i", 0.0029, 0.3332, 0.3568], ["O", "2i", 0.0879, 0.647, 0.4546], ["O", "2i", 0.1663, 0.5295, 0.8075], ["O", "2i", 0.4295, 0.3841, 0.7765], ["N", "2i", 0.4204, 0.7994, 0.5981], ["N", "2i", 0.4905, 0.2748, 0.5836], ["S", "2i", 0.2565, 0.9792, 0.4162]], "relaxed_in": "r²SCAN+rVV10", "starting_structure": "a measured one from the Crystallography Open Database"}, "ground_state": {"method": "r²SCAN+rVV10", "program": "our DFT code", "energy_above_hull_meV_per_atom": 198, "magnetic_order": "none"}, "notes_on_the_results": {"notes": ["The remaining notes are on the crystal's structure and ground state.", "Its volume ends 7% smaller than in the measured structure from which it began. The calculation leaves out thermal and zero-point expansion."]}, "run_times": {"this_property": ["Our DFT code, r²SCAN+rVV10 single point with Bader charges (80 atoms, 60 k-points): 64 s on 16 vCPUs (Intel Xeon)."]}}